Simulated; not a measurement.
{"material": "amorphous Zr₀.₇Nb₀.₃O₂.₁₅ on 4H-SiC", "family": "amorphous insulators on GaN and silicon carbide", "design": {"channel": "4H-SiC", "host": "Zr", "guest": "Nb", "share": 0.3, "nitrogen": 0}, "what": "one periodic stack of amorphous Zr₀.₇Nb₀.₃O₂.₁₅ and 4H-SiC(0001), with two interfaces", "formula": "Nb8Zr19C120H24O70Si120", "method": "Quenched from the melt with the learned potential PET-MAD, and partly relaxed in r²SCAN with the channel's inner planes held. The barriers use this stack's line-up, HSE06 edges for the channel, and dielectric-dependent PBE0 edges for the vibrating glass. The channel is two mirrored halves, whose backs are capped with hydrogen and face each other across a gap.", "check_against_measurements": {"summary": "Barriers for holes were compared with 18 photoemission values from three groups, mostly of simple oxides on GaN. A change of insulator within one group's values was 0.63 eV off, against 1.03 eV for predicting no change, but among the metal oxides alone it was hardly better than predicting no change. Barriers for electrons failed the same check (1.6 eV off, no better than no change), and oxynitrides, the interface's own dipole and the other properties are unchecked.", "properties": {"barrier for holes": {"bar": "missed, with an error in a change of 0.63 eV, where 0.5 was allowed and predicting no change gives 1.03", "least_change_taken_as_resolved": "0.65 eV"}}, "failed": {"barrier for electrons": "an error in a change of 1.63 eV, against a bar of 0.50 and 1.60 for predicting no change"}}, "known_limit": "Against 12 measured cases on GaN and SiC, ten of this method's conduction edges were within about 0.8 eV, as often high as low. MgO's was about 3 eV too low, and that of an oxide of Al and Ti 1.5 eV too high. So a change in the barrier for electrons between insulators was no better than predicting none.", "caveats": ["By our own rule, a cell is partly crystallised if its cations' strongest Bragg peak is over half a perfect crystal's. Glassy ones have 0.15 to 0.4 of it, and some lie between.", "The hybrid's gaps of these glasses can miss those of real films by about 2 eV either way. Silica's is 9.9 eV against a measured 8.9 (Afanas'ev and Stesmans, 2000), and MgO's barriers on GaN are 2.3 eV for holes and 0.1 for electrons, against a measured 1.2 and 2.8 (Supardan and colleagues, 2019)."], "quench_ps": 13.8, "partly_crystallised": false, "strongest_bragg_peak_of_the_cations": 0.325, "barriers_ev": {"electrons": -0.31, "holes": 2.227}, "r2scan_gap_at_one_k_point_ev": 2.015, "largest_force_left_ev_angstrom": 0.273, "structure_from_learned_potential": {"lattice_angstrom": [[9.228, 5.328, 0.0], [-9.228, 5.328, 0.0], [0.0, 0.0, 43.127]], "sites_fractional": [["Si", 0.9998, 0.5026, 0.6362], ["Si", 0.1684, 0.833, 0.6352], ["Si", 0.0049, 0.005, 0.6369], ["Si", 0.1672, 0.3359, 0.6351], ["Si", 0.3332, 0.6672, 0.6342], ["Si", 0.3363, 0.1683, 0.6336], ["Si", 0.5006, 0.4996, 0.6349], ["Si", 0.662, 0.8281, 0.6377], ["Si", 0.5019, 0.0012, 0.6345], ["Si", 0.6707, 0.3345, 0.6352], ["Si", 0.8322, 0.6637, 0.6363], ["Si", 0.832, 0.1676, 0.6355], ["C", 0.1666, 0.666, 0.6203], ["C", 0.3344, 0.0008, 0.6206], ["C", 0.1686, 0.169, 0.6204], ["C", 0.334, 0.5006, 0.6204], ["C", 0.5006, 0.8336, 0.6208], ["C", 0.5032, 0.3342, 0.6209], ["C", 0.6677, 0.6667, 0.6213], ["C", 0.833, 0.998, 0.6233], ["C", 0.6672, 0.1678, 0.6199], ["C", 0.8345, 0.5006, 0.6205], ["C", 0.9998, 0.8346, 0.6226], ["C", 0.0001, 0.335, 0.6216], ["Si", 0.1663, 0.6662, 0.5769], ["Si", 0.3335, 0.0, 0.5769], ["Si", 0.1666, 0.1669, 0.5769], ["Si", 0.3333, 0.5, 0.5769], ["Si", 0.5004, 0.8334, 0.5772], ["Si", 0.5009, 0.3336, 0.577], ["Si", 0.667, 0.667, 0.5775], ["Si", 0.833, 0.9991, 0.5781], ["Si", 0.6668, 0.1671, 0.5768], ["Si", 0.8335, 0.5, 0.5771], ["Si", 0.9995, 0.8336, 0.5778], ["Si", 0.9999, 0.3339, 0.5774], ["C", 0.1667, 0.5, 0.5626], ["C", 0.3333, 0.8333, 0.5626], ["C", 0.1667, 1.0, 0.5626], ["C", 0.3333, 0.3333, 0.5626], ["C", 0.5, 0.6667, 0.5626], ["C", 0.5, 0.1667, 0.5626], ["C", 0.6667, 0.5, 0.5626], ["C", 0.8333, 0.8333, 0.5626], ["C", 0.6667, 1.0, 0.5626], ["C", 0.8333, 0.3333, 0.5626], ["C", 0.0, 0.6667, 0.5626], ["C", 0.0, 0.1667, 0.5626], ["Si", 0.1667, 0.5, 0.5187], ["Si", 0.3333, 0.8333, 0.5187], ["Si", 0.1667, 1.0, 0.5187], ["Si", 0.3333, 0.3333, 0.5187], ["Si", 0.5, 0.6667, 0.5187], ["Si", 0.5, 0.1667, 0.5187], ["Si", 0.6667, 0.5, 0.5187], ["Si", 0.8333, 0.8333, 0.5187], ["Si", 0.6667, 1.0, 0.5187], ["Si", 0.8333, 0.3333, 0.5187], ["Si", 0.0, 0.6667, 0.5187], ["Si", 0.0, 0.1667, 0.5187], ["C", 0.1667, 0.6667, 0.504], ["C", 0.3333, 0.0, 0.504], ["C", 0.1667, 0.1667, 0.504], ["C", 0.3333, 0.5, 0.504], ["C", 0.5, 0.8333, 0.504], ["C", 0.5, 0.3333, 0.504], ["C", 0.6667, 0.6667, 0.504], ["C", 0.8333, 0.0, 0.504], ["C", 0.6667, 0.1667, 0.504], ["C", 0.8333, 0.5, 0.504], ["C", 0.0, 0.8333, 0.504], ["C", 0.0, 0.3333, 0.504], ["Si", 0.1667, 0.6667, 0.4603], ["Si", 0.3333, 0.0, 0.4603], ["Si", 0.1667, 0.1667, 0.4603], ["Si", 0.3333, 0.5, 0.4603], ["Si", 0.5, 0.8333, 0.4603], ["Si", 0.5, 0.3333, 0.4603], ["Si", 0.6667, 0.6667, 0.4603], ["Si", 0.8333, 0.0, 0.4603], ["Si", 0.6667, 0.1667, 0.4603], ["Si", 0.8333, 0.5, 0.4603], ["Si", 0.0, 0.8333, 0.4603], ["Si", 0.0, 0.3333, 0.4603], ["C", 1.0, 0.5, 0.4458], ["C", 0.1667, 0.8333, 0.4458], ["C", 0.0, 0.0, 0.4458], ["C", 0.1667, 0.3333, 0.4458], ["C", 0.3333, 0.6667, 0.4458], ["C", 0.3333, 0.1667, 0.4458], ["C", 0.5, 0.5, 0.4458], ["C", 0.6667, 0.8333, 0.4458], ["C", 0.5, 1.0, 0.4458], ["C", 0.6667, 0.3333, 0.4458], ["C", 0.8333, 0.6667, 0.4458], ["C", 0.8333, 0.1667, 0.4458], ["Si", 1.0, 0.5, 0.4019], ["Si", 0.1667, 0.8333, 0.4019], ["Si", 0.0, 0.0, 0.4019], ["Si", 0.1667, 0.3333, 0.4019], ["Si", 0.3333, 0.6667, 0.4019], ["Si", 0.3333, 0.1667, 0.4019], ["Si", 0.5, 0.5, 0.4019], ["Si", 0.6667, 0.8333, 0.4019], ["Si", 0.5, 1.0, 0.4019], ["Si", 0.6667, 0.3333, 0.4019], ["Si", 0.8333, 0.6667, 0.4019], ["Si", 0.8333, 0.1667, 0.4019], ["C", 0.1667, 0.6667, 0.3873], ["C", 0.3333, 0.0, 0.3873], ["C", 0.1667, 0.1667, 0.3873], ["C", 0.3333, 0.5, 0.3873], ["C", 0.5, 0.8333, 0.3873], ["C", 0.5, 0.3333, 0.3873], ["C", 0.6667, 0.6667, 0.3873], ["C", 0.8333, 0.0, 0.3873], ["C", 0.6667, 0.1667, 0.3873], ["C", 0.8333, 0.5, 0.3873], ["C", 0.0, 0.8333, 0.3873], ["C", 0.0, 0.3333, 0.3873], ["H", 0.1667, 0.6667, 0.3625], ["H", 0.3333, 0.0, 0.3625], ["H", 0.1667, 0.1667, 0.3625], ["H", 0.3333, 0.5, 0.3625], ["H", 0.5, 0.8333, 0.3625], ["H", 0.5, 0.3333, 0.3625], ["H", 0.6667, 0.6667, 0.3625], ["H", 0.8333, 0.0, 0.3625], ["H", 0.6667, 0.1667, 0.3625], ["H", 0.8333, 0.5, 0.3625], ["H", 0.0, 0.8333, 0.3625], ["H", 0.0, 0.3333, 0.3625], ["Si", 0.9985, 0.5009, 0.999], ["Si", 0.1686, 0.8369, 0.9999], ["Si", 0.0006, 0.006, 0.0002], ["Si", 0.1685, 0.3353, 1.0], ["Si", 0.3301, 0.6677, 0.9987], ["Si", 0.3301, 0.1677, 0.0001], ["Si", 0.502, 0.5022, 0.9987], ["Si", 0.67, 0.835, 0.0003], ["Si", 0.4972, 0.9994, 0.0015], ["Si", 0.6641, 0.3347, 0.0019], ["Si", 0.8362, 0.672, 0.9981], ["Si", 0.8337, 0.1732, 0.0004], ["C", 0.1646, 0.6676, 0.0141], ["C", 0.3333, 0.0022, 0.0151], ["C", 0.1657, 0.1694, 0.0153], ["C", 0.3348, 0.5033, 0.0136], ["C", 0.4997, 0.8323, 0.014], ["C", 0.4974, 0.3347, 0.0147], ["C", 0.6687, 0.6684, 0.0139], ["C", 0.8332, 0.0044, 0.0146], ["C", 0.6649, 0.1668, 0.0153], ["C", 0.8342, 0.5039, 0.014], ["C", 0.0016, 0.8377, 0.0138], ["C", 0.0013, 0.3367, 0.0143], ["Si", 0.166, 0.6665, 0.058], ["Si", 0.3332, 0.0004, 0.0586], ["Si", 0.1664, 0.1672, 0.0586], ["Si", 0.3338, 0.5008, 0.0578], ["Si", 0.4998, 0.8325, 0.0582], ["Si", 0.4992, 0.3337, 0.0583], ["Si", 0.6671, 0.6667, 0.0579], ["Si", 0.8334, 0.0009, 0.0584], ["Si", 0.6663, 0.1664, 0.0587], ["Si", 0.8341, 0.5015, 0.058], ["Si", 0.0002, 0.8339, 0.0579], ["Si", 0.0003, 0.334, 0.0582], ["C", 0.1667, 0.5, 0.0729], ["C", 0.3333, 0.8333, 0.0729], ["C", 0.1667, 1.0, 0.0729], ["C", 0.3333, 0.3333, 0.0729], ["C", 0.5, 0.6667, 0.0729], ["C", 0.5, 0.1667, 0.0729], ["C", 0.6667, 0.5, 0.0729], ["C", 0.8333, 0.8333, 0.0729], ["C", 0.6667, 1.0, 0.0729], ["C", 0.8333, 0.3333, 0.0729], ["C", 0.0, 0.6667, 0.0729], ["C", 0.0, 0.1667, 0.0729], ["Si", 0.1667, 0.5, 0.1168], ["Si", 0.3333, 0.8333, 0.1168], ["Si", 0.1667, 1.0, 0.1168], ["Si", 0.3333, 0.3333, 0.1168], ["Si", 0.5, 0.6667, 0.1168], ["Si", 0.5, 0.1667, 0.1168], ["Si", 0.6667, 0.5, 0.1168], ["Si", 0.8333, 0.8333, 0.1168], ["Si", 0.6667, 1.0, 0.1168], ["Si", 0.8333, 0.3333, 0.1168], ["Si", 0.0, 0.6667, 0.1168], ["Si", 0.0, 0.1667, 0.1168], ["C", 0.1667, 0.6667, 0.1314], ["C", 0.3333, 0.0, 0.1314], ["C", 0.1667, 0.1667, 0.1314], ["C", 0.3333, 0.5, 0.1314], ["C", 0.5, 0.8333, 0.1314], ["C", 0.5, 0.3333, 0.1314], ["C", 0.6667, 0.6667, 0.1314], ["C", 0.8333, 0.0, 0.1314], ["C", 0.6667, 0.1667, 0.1314], ["C", 0.8333, 0.5, 0.1314], ["C", 0.0, 0.8333, 0.1314], ["C", 0.0, 0.3333, 0.1314], ["Si", 0.1667, 0.6667, 0.1752], ["Si", 0.3333, 0.0, 0.1752], ["Si", 0.1667, 0.1667, 0.1752], ["Si", 0.3333, 0.5, 0.1752], ["Si", 0.5, 0.8333, 0.1752], ["Si", 0.5, 0.3333, 0.1752], ["Si", 0.6667, 0.6667, 0.1752], ["Si", 0.8333, 0.0, 0.1752], ["Si", 0.6667, 0.1667, 0.1752], ["Si", 0.8333, 0.5, 0.1752], ["Si", 0.0, 0.8333, 0.1752], ["Si", 0.0, 0.3333, 0.1752], ["C", 1.0, 0.5, 0.1896], ["C", 0.1667, 0.8333, 0.1896], ["C", 0.0, 0.0, 0.1896], ["C", 0.1667, 0.3333, 0.1896], ["C", 0.3333, 0.6667, 0.1896], ["C", 0.3333, 0.1667, 0.1896], ["C", 0.5, 0.5, 0.1896], ["C", 0.6667, 0.8333, 0.1896], ["C", 0.5, 1.0, 0.1896], ["C", 0.6667, 0.3333, 0.1896], ["C", 0.8333, 0.6667, 0.1896], ["C", 0.8333, 0.1667, 0.1896], ["Si", 1.0, 0.5, 0.2335], ["Si", 0.1667, 0.8333, 0.2335], ["Si", 0.0, 0.0, 0.2335], ["Si", 0.1667, 0.3333, 0.2335], ["Si", 0.3333, 0.6667, 0.2335], ["Si", 0.3333, 0.1667, 0.2335], ["Si", 0.5, 0.5, 0.2335], ["Si", 0.6667, 0.8333, 0.2335], ["Si", 0.5, 1.0, 0.2335], ["Si", 0.6667, 0.3333, 0.2335], ["Si", 0.8333, 0.6667, 0.2335], ["Si", 0.8333, 0.1667, 0.2335], ["C", 0.1667, 0.6667, 0.2482], ["C", 0.3333, 0.0, 0.2482], ["C", 0.1667, 0.1667, 0.2482], ["C", 0.3333, 0.5, 0.2482], ["C", 0.5, 0.8333, 0.2482], ["C", 0.5, 0.3333, 0.2482], ["C", 0.6667, 0.6667, 0.2482], ["C", 0.8333, 0.0, 0.2482], ["C", 0.6667, 0.1667, 0.2482], ["C", 0.8333, 0.5, 0.2482], ["C", 0.0, 0.8333, 0.2482], ["C", 0.0, 0.3333, 0.2482], ["H", 0.1667, 0.6667, 0.273], ["H", 0.3333, 0.0, 0.273], ["H", 0.1667, 0.1667, 0.273], ["H", 0.3333, 0.5, 0.273], ["H", 0.5, 0.8333, 0.273], ["H", 0.5, 0.3333, 0.273], ["H", 0.6667, 0.6667, 0.273], ["H", 0.8333, 0.0, 0.273], ["H", 0.6667, 0.1667, 0.273], ["H", 0.8333, 0.5, 0.273], ["H", 0.0, 0.8333, 0.273], ["H", 0.0, 0.3333, 0.273], ["Zr", 0.8398, 0.2056, 0.7616], ["O", 0.4787, 0.8156, 0.8321], ["O", 0.1841, 0.6929, 0.9073], ["Zr", 0.3791, 0.965, 0.8263], ["O", 0.8787, 0.6094, 0.8561], ["O", 0.6786, 0.1746, 0.9087], ["O", 0.4974, 0.5158, 0.8598], ["O", 0.7503, 0.8454, 0.845], ["Nb", 0.7049, 0.6616, 0.7696], ["Zr", 0.6706, 0.0079, 0.9371], ["O", 0.0383, 0.0371, 0.6751], ["O", 0.1896, 0.8457, 0.962], ["O", 0.7996, 0.3284, 0.725], ["O", 0.857, 0.8392, 0.7765], ["Zr", 0.5113, 0.4984, 0.915], ["O", 0.8464, 0.6912, 0.9602], ["Zr", 0.6423, 0.9451, 0.8667], ["O", 0.3489, 0.112, 0.7939], ["O", 0.8227, 0.1825, 0.9621], ["O", 0.7431, 0.284, 0.7892], ["Zr", 0.4782, 0.6346, 0.7012], ["O", 0.3514, 0.0158, 0.9091], ["O", 0.6226, 0.3381, 0.8461], ["O", 0.7799, 0.9667, 0.9052], ["Nb", 0.2009, 0.1922, 0.6964], ["O", 0.7083, 0.5498, 0.7353], ["O", 0.7137, 0.0562, 0.7297], ["O", 0.5115, 0.5056, 0.961], ["Zr", 0.7073, 0.6437, 0.8512], ["Nb", 0.6604, 0.1487, 0.7005], ["O", 0.331, 0.6634, 0.6727], ["O", 0.5107, 0.1547, 0.725], ["O", 0.9994, 0.518, 0.6742], ["Zr", 0.1767, 0.6879, 0.7034], ["O", 0.5471, 0.0648, 0.8558], ["O", 0.4145, 0.9253, 0.7814], ["O", 0.1975, 0.8045, 0.841], ["O", 0.0571, 0.3482, 0.7443], ["Zr", 0.1688, 0.4849, 0.9297], ["O", 0.8161, 0.1689, 0.6727], ["O", 0.9876, 0.6118, 0.7281], ["O", 0.71, 0.6812, 0.8989], ["O", 0.6837, 0.3361, 0.6736], ["O", 0.9809, 0.4315, 0.8985], ["O", 0.8471, 0.1174, 0.8501], ["Zr", 0.3393, 0.0393, 0.749], ["Zr", 0.8613, 0.8442, 0.9287], ["O", 0.0727, 0.0128, 0.82], ["O", 0.3118, 0.6681, 0.9607], ["Nb", 0.245, 0.4452, 0.7558], ["O", 0.5766, 0.7125, 0.7462], ["O", 0.4934, 0.498, 0.6726], ["Nb", 0.3218, 0.8562, 0.9302], ["O", 0.6891, 0.8496, 0.9619], ["Zr", 0.0754, 0.6268, 0.8646], ["O", 0.1776, 0.8273, 0.6722], ["O", 0.1692, 0.3319, 0.6734], ["O", 0.0927, 0.2714, 0.9064], ["O", 0.6677, 0.3338, 0.9646], ["O", 0.9929, 0.4875, 0.9604], ["O", 0.3759, 0.2806, 0.9055], ["O", 0.0486, 0.9608, 0.9079], ["O", 0.7047, 0.9859, 0.7874], ["O", 0.3068, 0.5977, 0.7894], ["O", 0.1975, 0.1111, 0.7346], ["O", 0.9493, 0.4245, 0.8371], ["Zr", 0.5107, 0.2077, 0.8866], ["O", 0.3389, 0.3997, 0.7248], ["O", 0.978, 0.1929, 0.792], ["O", 0.6313, 0.7984, 0.6751], ["O", 0.5003, 0.8751, 0.9069], ["O", 0.5146, 0.0122, 0.6722], ["O", 0.8244, 0.6397, 0.6741], ["Zr", 0.7992, 0.3688, 0.9301], ["O", 0.3386, 0.1266, 0.8515], ["O", 0.1999, 0.532, 0.8552], ["O", 0.354, 0.5416, 0.9107], ["Nb", 0.7793, 0.413, 0.8214], ["O", 0.201, 0.2993, 0.8467], ["O", 0.5732, 0.6465, 0.804], ["Zr", 0.0235, 0.3027, 0.8653], ["Nb", 0.8236, 0.5081, 0.7059], ["O", 0.3048, 0.3576, 0.7929], ["O", 0.4907, 0.9826, 0.963], ["Zr", 0.1763, 0.1522, 0.9289], ["O", 0.1717, 0.3353, 0.9618], ["O", 0.9977, 0.0151, 0.9621], ["O", 0.3359, 0.175, 0.6726], ["O", 0.2447, 0.8504, 0.732], ["O", 0.7587, 0.5628, 0.802], ["O", 0.3095, 0.1596, 0.9631], ["Nb", 0.2461, 0.176, 0.8208], ["Zr", 0.5053, 0.8022, 0.7838], ["O", 0.3045, 0.6207, 0.7301], ["Zr", 0.876, 0.0002, 0.8105], ["Zr", 0.3485, 0.5168, 0.8299], ["O", 0.6606, 0.4078, 0.9057]]}, "structure_after_r2scan": {"lattice_angstrom": [[9.228, 5.328, 0.0], [-9.228, 5.328, 0.0], [0.0, 0.0, 43.127]], "sites_fractional": [["Si", 0.9996, 0.4996, 0.6359], ["Si", 0.1677, 0.8311, 0.6356], ["Si", 0.0021, 0.001, 0.636], ["Si", 0.1669, 0.3302, 0.6361], ["Si", 0.3346, 0.6667, 0.6335], ["Si", 0.3344, 0.1654, 0.6335], ["Si", 0.5001, 0.4994, 0.6356], ["Si", 0.6648, 0.8311, 0.6362], ["Si", 0.5015, 0.0011, 0.6342], ["Si", 0.6702, 0.3336, 0.6353], ["Si", 0.8325, 0.6623, 0.6362], ["Si", 0.8316, 0.1665, 0.6355], ["C", 0.1666, 0.6647, 0.6205], ["C", 0.3334, 0.9986, 0.6206], ["C", 0.1675, 0.1656, 0.6201], ["C", 0.3332, 0.4981, 0.621], ["C", 0.5012, 0.8339, 0.6204], ["C", 0.5022, 0.3337, 0.6216], ["C", 0.6676, 0.6658, 0.6215], ["C", 0.8332, 0.9987, 0.6223], ["C", 0.6671, 0.1674, 0.6198], ["C", 0.8344, 0.4991, 0.6205], ["C", 0.9994, 0.8319, 0.6223], ["C", 0.0009, 0.3328, 0.622], ["Si", 0.1663, 0.6659, 0.577], ["Si", 0.3331, 0.9995, 0.5769], ["Si", 0.1665, 0.1665, 0.5768], ["Si", 0.333, 0.4992, 0.5771], ["Si", 0.5005, 0.8337, 0.5769], ["Si", 0.5007, 0.3337, 0.5772], ["Si", 0.6669, 0.6665, 0.5775], ["Si", 0.8331, 0.9995, 0.5777], ["Si", 0.6668, 0.167, 0.5768], ["Si", 0.8335, 0.4996, 0.577], ["Si", 0.9996, 0.833, 0.5777], ["Si", 0.0003, 0.3334, 0.5776], ["C", 0.1667, 0.5, 0.5626], ["C", 0.3333, 0.8333, 0.5626], ["C", 0.1667, 1.0, 0.5626], ["C", 0.3333, 0.3333, 0.5626], ["C", 0.5, 0.6667, 0.5626], ["C", 0.5, 0.1667, 0.5626], ["C", 0.6667, 0.5, 0.5626], ["C", 0.8333, 0.8333, 0.5626], ["C", 0.6667, 1.0, 0.5626], ["C", 0.8333, 0.3333, 0.5626], ["C", 0.0, 0.6667, 0.5626], ["C", 0.0, 0.1667, 0.5626], ["Si", 0.1667, 0.5, 0.5187], ["Si", 0.3333, 0.8333, 0.5187], ["Si", 0.1667, 1.0, 0.5187], ["Si", 0.3333, 0.3333, 0.5187], ["Si", 0.5, 0.6667, 0.5187], ["Si", 0.5, 0.1667, 0.5187], ["Si", 0.6667, 0.5, 0.5187], ["Si", 0.8333, 0.8333, 0.5187], ["Si", 0.6667, 1.0, 0.5187], ["Si", 0.8333, 0.3333, 0.5187], ["Si", 0.0, 0.6667, 0.5187], ["Si", 0.0, 0.1667, 0.5187], ["C", 0.1667, 0.6667, 0.504], ["C", 0.3333, 0.0, 0.504], ["C", 0.1667, 0.1667, 0.504], ["C", 0.3333, 0.5, 0.504], ["C", 0.5, 0.8333, 0.504], ["C", 0.5, 0.3333, 0.504], ["C", 0.6667, 0.6667, 0.504], ["C", 0.8333, 0.0, 0.504], ["C", 0.6667, 0.1667, 0.504], ["C", 0.8333, 0.5, 0.504], ["C", 0.0, 0.8333, 0.504], ["C", 0.0, 0.3333, 0.504], ["Si", 0.1667, 0.6667, 0.4603], ["Si", 0.3333, 0.0, 0.4603], ["Si", 0.1667, 0.1667, 0.4603], ["Si", 0.3333, 0.5, 0.4603], ["Si", 0.5, 0.8333, 0.4603], ["Si", 0.5, 0.3333, 0.4603], ["Si", 0.6667, 0.6667, 0.4603], ["Si", 0.8333, 0.0, 0.4603], ["Si", 0.6667, 0.1667, 0.4603], ["Si", 0.8333, 0.5, 0.4603], ["Si", 0.0, 0.8333, 0.4603], ["Si", 0.0, 0.3333, 0.4603], ["C", 1.0, 0.5, 0.4458], ["C", 0.1667, 0.8333, 0.4458], ["C", 0.0, 0.0, 0.4458], ["C", 0.1667, 0.3333, 0.4458], ["C", 0.3333, 0.6667, 0.4458], ["C", 0.3333, 0.1667, 0.4458], ["C", 0.5, 0.5, 0.4458], ["C", 0.6667, 0.8333, 0.4458], ["C", 0.5, 1.0, 0.4458], ["C", 0.6667, 0.3333, 0.4458], ["C", 0.8333, 0.6667, 0.4458], ["C", 0.8333, 0.1667, 0.4458], ["Si", 1.0, 0.5, 0.4019], ["Si", 0.1667, 0.8333, 0.4019], ["Si", 0.0, 0.0, 0.4019], ["Si", 0.1667, 0.3333, 0.4019], ["Si", 0.3333, 0.6667, 0.4019], ["Si", 0.3333, 0.1667, 0.4019], ["Si", 0.5, 0.5, 0.4019], ["Si", 0.6667, 0.8333, 0.4019], ["Si", 0.5, 1.0, 0.4019], ["Si", 0.6667, 0.3333, 0.4019], ["Si", 0.8333, 0.6667, 0.4019], ["Si", 0.8333, 0.1667, 0.4019], ["C", 0.1667, 0.6667, 0.3873], ["C", 0.3333, 0.0, 0.3873], ["C", 0.1667, 0.1667, 0.3873], ["C", 0.3333, 0.5, 0.3873], ["C", 0.5, 0.8333, 0.3873], ["C", 0.5, 0.3333, 0.3873], ["C", 0.6667, 0.6667, 0.3873], ["C", 0.8333, 0.0, 0.3873], ["C", 0.6667, 0.1667, 0.3873], ["C", 0.8333, 0.5, 0.3873], ["C", 0.0, 0.8333, 0.3873], ["C", 0.0, 0.3333, 0.3873], ["H", 0.1667, 0.6667, 0.3625], ["H", 0.3333, 0.0, 0.3625], ["H", 0.1667, 0.1667, 0.3625], ["H", 0.3333, 0.5, 0.3625], ["H", 0.5, 0.8333, 0.3625], ["H", 0.5, 0.3333, 0.3625], ["H", 0.6667, 0.6667, 0.3625], ["H", 0.8333, 0.0, 0.3625], ["H", 0.6667, 0.1667, 0.3625], ["H", 0.8333, 0.5, 0.3625], ["H", 0.0, 0.8333, 0.3625], ["H", 0.0, 0.3333, 0.3625], ["Si", 0.9974, 0.4985, 0.9991], ["Si", 0.1677, 0.8347, 0.0002], ["Si", 0.9994, 0.0036, 0.0004], ["Si", 0.1673, 0.3328, 0.0004], ["Si", 0.329, 0.6653, 0.9989], ["Si", 0.3293, 0.1656, 0.0002], ["Si", 0.5009, 0.5001, 0.9989], ["Si", 0.6689, 0.833, 0.0007], ["Si", 0.4963, 0.9972, 0.0016], ["Si", 0.6632, 0.3329, 0.0018], ["Si", 0.835, 0.6694, 0.9985], ["Si", 0.8324, 0.1708, 0.0006], ["C", 0.1637, 0.6657, 0.0141], ["C", 0.3326, 0.0004, 0.015], ["C", 0.1649, 0.1672, 0.0153], ["C", 0.3339, 0.5014, 0.0136], ["C", 0.4988, 0.8304, 0.014], ["C", 0.4967, 0.3329, 0.0146], ["C", 0.6676, 0.6665, 0.014], ["C", 0.8325, 0.0026, 0.0147], ["C", 0.6637, 0.1652, 0.0152], ["C", 0.8332, 0.5018, 0.014], ["C", 0.0008, 0.8357, 0.0138], ["C", 0.0004, 0.3345, 0.0144], ["Si", 0.1657, 0.666, 0.058], ["Si", 0.3332, 0.0002, 0.0586], ["Si", 0.1662, 0.1667, 0.0586], ["Si", 0.3337, 0.5005, 0.0578], ["Si", 0.4995, 0.8321, 0.0582], ["Si", 0.499, 0.3333, 0.0583], ["Si", 0.6668, 0.6663, 0.058], ["Si", 0.8333, 0.0008, 0.0584], ["Si", 0.6659, 0.166, 0.0587], ["Si", 0.8338, 0.5011, 0.058], ["Si", 0.0002, 0.8336, 0.058], ["Si", 0.0001, 0.3335, 0.0583], ["C", 0.1667, 0.5, 0.0729], ["C", 0.3333, 0.8333, 0.0729], ["C", 0.1667, 1.0, 0.0729], ["C", 0.3333, 0.3333, 0.0729], ["C", 0.5, 0.6667, 0.0729], ["C", 0.5, 0.1667, 0.0729], ["C", 0.6667, 0.5, 0.0729], ["C", 0.8333, 0.8333, 0.0729], ["C", 0.6667, 1.0, 0.0729], ["C", 0.8333, 0.3333, 0.0729], ["C", 0.0, 0.6667, 0.0729], ["C", 0.0, 0.1667, 0.0729], ["Si", 0.1667, 0.5, 0.1168], ["Si", 0.3333, 0.8333, 0.1168], ["Si", 0.1667, 1.0, 0.1168], ["Si", 0.3333, 0.3333, 0.1168], ["Si", 0.5, 0.6667, 0.1168], ["Si", 0.5, 0.1667, 0.1168], ["Si", 0.6667, 0.5, 0.1168], ["Si", 0.8333, 0.8333, 0.1168], ["Si", 0.6667, 1.0, 0.1168], ["Si", 0.8333, 0.3333, 0.1168], ["Si", 0.0, 0.6667, 0.1168], ["Si", 0.0, 0.1667, 0.1168], ["C", 0.1667, 0.6667, 0.1314], ["C", 0.3333, 0.0, 0.1314], ["C", 0.1667, 0.1667, 0.1314], ["C", 0.3333, 0.5, 0.1314], ["C", 0.5, 0.8333, 0.1314], ["C", 0.5, 0.3333, 0.1314], ["C", 0.6667, 0.6667, 0.1314], ["C", 0.8333, 0.0, 0.1314], ["C", 0.6667, 0.1667, 0.1314], ["C", 0.8333, 0.5, 0.1314], ["C", 0.0, 0.8333, 0.1314], ["C", 0.0, 0.3333, 0.1314], ["Si", 0.1667, 0.6667, 0.1752], ["Si", 0.3333, 0.0, 0.1752], ["Si", 0.1667, 0.1667, 0.1752], ["Si", 0.3333, 0.5, 0.1752], ["Si", 0.5, 0.8333, 0.1752], ["Si", 0.5, 0.3333, 0.1752], ["Si", 0.6667, 0.6667, 0.1752], ["Si", 0.8333, 0.0, 0.1752], ["Si", 0.6667, 0.1667, 0.1752], ["Si", 0.8333, 0.5, 0.1752], ["Si", 0.0, 0.8333, 0.1752], ["Si", 0.0, 0.3333, 0.1752], ["C", 1.0, 0.5, 0.1896], ["C", 0.1667, 0.8333, 0.1896], ["C", 0.0, 0.0, 0.1896], ["C", 0.1667, 0.3333, 0.1896], ["C", 0.3333, 0.6667, 0.1896], ["C", 0.3333, 0.1667, 0.1896], ["C", 0.5, 0.5, 0.1896], ["C", 0.6667, 0.8333, 0.1896], ["C", 0.5, 1.0, 0.1896], ["C", 0.6667, 0.3333, 0.1896], ["C", 0.8333, 0.6667, 0.1896], ["C", 0.8333, 0.1667, 0.1896], ["Si", 1.0, 0.5, 0.2335], ["Si", 0.1667, 0.8333, 0.2335], ["Si", 0.0, 0.0, 0.2335], ["Si", 0.1667, 0.3333, 0.2335], ["Si", 0.3333, 0.6667, 0.2335], ["Si", 0.3333, 0.1667, 0.2335], ["Si", 0.5, 0.5, 0.2335], ["Si", 0.6667, 0.8333, 0.2335], ["Si", 0.5, 1.0, 0.2335], ["Si", 0.6667, 0.3333, 0.2335], ["Si", 0.8333, 0.6667, 0.2335], ["Si", 0.8333, 0.1667, 0.2335], ["C", 0.1667, 0.6667, 0.2482], ["C", 0.3333, 0.0, 0.2482], ["C", 0.1667, 0.1667, 0.2482], ["C", 0.3333, 0.5, 0.2482], ["C", 0.5, 0.8333, 0.2482], ["C", 0.5, 0.3333, 0.2482], ["C", 0.6667, 0.6667, 0.2482], ["C", 0.8333, 0.0, 0.2482], ["C", 0.6667, 0.1667, 0.2482], ["C", 0.8333, 0.5, 0.2482], ["C", 0.0, 0.8333, 0.2482], ["C", 0.0, 0.3333, 0.2482], ["H", 0.1667, 0.6667, 0.273], ["H", 0.3333, 0.0, 0.273], ["H", 0.1667, 0.1667, 0.273], ["H", 0.3333, 0.5, 0.273], ["H", 0.5, 0.8333, 0.273], ["H", 0.5, 0.3333, 0.273], ["H", 0.6667, 0.6667, 0.273], ["H", 0.8333, 0.0, 0.273], ["H", 0.6667, 0.1667, 0.273], ["H", 0.8333, 0.5, 0.273], ["H", 0.0, 0.8333, 0.273], ["H", 0.0, 0.3333, 0.273], ["Zr", 0.829, 0.1964, 0.7625], ["O", 0.4742, 0.8009, 0.8327], ["O", 0.1815, 0.6844, 0.9073], ["Zr", 0.3725, 0.9532, 0.8272], ["O", 0.8748, 0.596, 0.8562], ["O", 0.675, 0.1679, 0.9092], ["O", 0.4941, 0.5063, 0.8602], ["O", 0.746, 0.8337, 0.8453], ["Nb", 0.7028, 0.6517, 0.7698], ["Zr", 0.6689, 0.0031, 0.9375], ["O", 0.0224, 0.0197, 0.6742], ["O", 0.1873, 0.8405, 0.9621], ["O", 0.7974, 0.3294, 0.7255], ["O", 0.8524, 0.8292, 0.7766], ["Zr", 0.5084, 0.489, 0.9154], ["O", 0.8443, 0.6858, 0.9605], ["Zr", 0.6368, 0.9325, 0.8673], ["O", 0.3309, 0.0873, 0.7926], ["O", 0.8203, 0.1788, 0.9621], ["O", 0.7319, 0.2711, 0.7905], ["Zr", 0.496, 0.6551, 0.6998], ["O", 0.3483, 0.0059, 0.9094], ["O", 0.6168, 0.3287, 0.8466], ["O", 0.7768, 0.9596, 0.9056], ["Nb", 0.1878, 0.1596, 0.6971], ["O", 0.7138, 0.5488, 0.7347], ["O", 0.7096, 0.0537, 0.7292], ["O", 0.5099, 0.5018, 0.9612], ["Zr", 0.7039, 0.6331, 0.8516], ["Nb", 0.6586, 0.1498, 0.7001], ["O", 0.3398, 0.669, 0.6719], ["O", 0.5106, 0.1549, 0.7266], ["O", 0.9982, 0.511, 0.6741], ["Zr", 0.1844, 0.6812, 0.702], ["O", 0.5429, 0.0527, 0.8564], ["O", 0.4057, 0.9077, 0.7832], ["O", 0.1924, 0.7909, 0.8414], ["O", 0.0384, 0.3515, 0.7475], ["Zr", 0.1661, 0.4764, 0.9303], ["O", 0.8136, 0.1667, 0.6729], ["O", 0.9999, 0.6234, 0.7272], ["O", 0.7058, 0.6731, 0.8992], ["O", 0.684, 0.3359, 0.6738], ["O", 0.979, 0.4207, 0.8989], ["O", 0.8418, 0.1053, 0.8502], ["Zr", 0.3411, 0.0132, 0.7476], ["Zr", 0.857, 0.8368, 0.9293], ["O", 0.0647, 1.0, 0.8204], ["O", 0.3109, 0.6641, 0.9606], ["Nb", 0.227, 0.4222, 0.7557], ["O", 0.5739, 0.7053, 0.7464], ["O", 0.4967, 0.506, 0.674], ["Nb", 0.3185, 0.8467, 0.9309], ["O", 0.6878, 0.8459, 0.9622], ["Zr", 0.0719, 0.6132, 0.865], ["O", 0.1741, 0.8215, 0.6729], ["O", 0.1718, 0.3146, 0.6739], ["O", 0.089, 0.2603, 0.9069], ["O", 0.666, 0.3311, 0.9645], ["O", 0.9917, 0.4838, 0.9605], ["O", 0.3732, 0.2713, 0.9056], ["O", 0.0451, 0.9508, 0.9085], ["O", 0.6985, 0.974, 0.7872], ["O", 0.3036, 0.5817, 0.7886], ["O", 0.1783, 0.0357, 0.7293], ["O", 0.9421, 0.4089, 0.8378], ["Zr", 0.5075, 0.1987, 0.8869], ["O", 0.2766, 0.3132, 0.7301], ["O", 0.9722, 0.1804, 0.7915], ["O", 0.6431, 0.8133, 0.6741], ["O", 0.4981, 0.8665, 0.9075], ["O", 0.5132, 0.0145, 0.6721], ["O", 0.8259, 0.6383, 0.6741], ["Zr", 0.7977, 0.3626, 0.9306], ["O", 0.3369, 0.1169, 0.851], ["O", 0.1939, 0.5173, 0.8548], ["O", 0.3494, 0.5308, 0.9108], ["Nb", 0.7747, 0.4038, 0.8223], ["O", 0.1948, 0.2842, 0.8469], ["O", 0.57, 0.6331, 0.8042], ["Zr", 0.0198, 0.289, 0.8657], ["Nb", 0.8327, 0.5103, 0.7055], ["O", 0.302, 0.3435, 0.7942], ["O", 0.4889, 0.9777, 0.963], ["Zr", 0.1726, 0.1424, 0.9292], ["O", 0.1696, 0.3308, 0.9622], ["O", 0.9954, 0.0106, 0.9621], ["O", 0.332, 0.1661, 0.6723], ["O", 0.3213, 0.8401, 0.7275], ["O", 0.7582, 0.5548, 0.8023], ["O", 0.3081, 0.1548, 0.9631], ["Nb", 0.2405, 0.1614, 0.8201], ["Zr", 0.4999, 0.7881, 0.7849], ["O", 0.2969, 0.5753, 0.7262], ["Zr", 0.8704, 0.9896, 0.8109], ["Zr", 0.3442, 0.5018, 0.8299], ["O", 0.6572, 0.3998, 0.9057]]}, "definitions": "The barrier for holes is the channel's valence edge less the insulator's, and that for electrons is the insulator's conduction edge less the channel's. By our own rule, the glass's valence edge passes over one filled level for every 20 anions, which in oxides usually puts it 0.2 to 0.7 eV under the highest, and with nitrogen can put it further. Its conduction edge passes over up to as many empty levels that are spread over fewer than ten atoms.", "run_times": ["r²SCAN and HSE06 on the channel's crystal (8 atoms): 8 s on 16 vCPUs (Intel Xeon).", "melt, quench and vibrations of the glass with PET-MAD, 6 runs (104 atoms): 1,535 to 2,185 s each on 4 vCPUs (AMD EPYC).", "r²SCAN relaxation of the glass in the DFT code, 6 runs (104 atoms): 171 to 678 s each on 16 vCPUs (AMD EPYC, Intel Xeon).", "levels of the glass in the DFT code, once with HSE06 and twice with dielectric-dependent PBE0, 6 runs (104 atoms): 225 to 460 s each on 16 vCPUs (AMD EPYC, Intel Xeon).", "melt and quench of the insulator on the channel with PET-MAD, 10 runs (265 atoms): 949 to 1,619 s each on 16 vCPUs (AMD EPYC).", "r²SCAN relaxation of the stack in the DFT code, 10 runs (361 atoms): 207 to 441 s each on 16 vCPUs (AMD EPYC, Intel Xeon)."]}